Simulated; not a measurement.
{"formula": "BaSr2Ag2", "space_group": "P4/mbm", "property": "orbital make-up of the electronic states", "method": {"name": "r²SCAN, with Löwdin's projections of the states", "program": "our DFT code", "known_error": "In our tests on 61 crystals, our DFT code and VASP agreed within 0.05 eV on a centre and 1 point on a share nine times in ten, but another choice of orbitals often changes a share by 10 to 60% of itself, and typically moves a centre by 0.1 eV, or by 0.3 for an early metal's d and 0.7 for a metal's p."}, "notes": ["Our DFT code projects the states on free atoms' orbitals, made orthogonal by Löwdin's method, and our own script averages over energy, so counts and shares are approximate.", "A shell's centre is the mean energy of the middle 80% of its filled states, over all its element's atoms, and its marks are the means around their 10% and 90% points. Its count includes its share of the bonds, so a formally empty shell has one too.", "Energies are from the Fermi level, and states are counted down to −12 eV, or −17 for Ba 5p. A shell may have gaps between its marks, so its centre is a mean and needn't be a level. Weight in a distant band can pull a mark far out, and the centre too.", "Densities of states are of both spins, and are converged to about 5%, except beside narrow peaks and in dips. Those at the Fermi level are averaged over about 0.1 eV, so beside a steep edge they take in its tail.", "The rest of the states lies in shells that aren't named, such as most elements' outer s, or in no orbital, as between the atoms. Most metals' empty p shells aren't projected on, so their neighbours' counts and shares take in part of that weight.", "The empty d shells of Ba and Sr are projected on for the shares, and not for the counts.", "The d shells of Ba and Sr are wide enough to take in part of the neighbours' states, so their weight at the Fermi level can be too high.", "These states are calculated without spin–orbit coupling, which would split Ba 5p."], "structure": {"cell": {"a": 8.639, "c": 4.838}, "sites": [["Ba", "2a", 0, 0, 0], ["Sr", "4h", 0.1641, 0.6641, 0.5], ["Ag", "4g", 0.3835, 0.8835, 0]], "relaxed_in": "r²SCAN", "starting_structure": "a calculated one from the Alexandria database"}, "values": {"filled_shells": {"Ba 5p": {"electrons_per_atom": 6.0, "centre_eV": -14.39, "lower_mark_eV": -14.4, "upper_mark_eV": -14.3}, "Ag 4d": {"electrons_per_atom": 9.9, "centre_eV": -4.94, "lower_mark_eV": -5.4, "upper_mark_eV": -4.6}}, "states_at_the_fermi_level_per_eV_per_atom": 0.56, "mean_states_per_eV_per_atom_in_ranges_from_the_fermi_level": {"−1.5 to 0 eV": 0.5, "−0.3 to 0 eV": 0.63, "0 to 0.3 eV": 0.88, "0 to 1.5 eV": 1.08}, "shares_at_the_fermi_level_percent": {"Sr 4d": 33, "Ba 5d": 31, "Ag 4d": 1, "the rest": 35}, "states_at_the_fermi_level_per_eV_per_atom_of_its_element": {"Ba 5d": 0.87, "Sr 4d": 0.46, "Ag 4d": 0.019}}, "ground_state": {"method": "r²SCAN", "program": "our DFT code", "energy_above_hull_meV_per_atom": 29, "magnetic_order": "none"}, "notes_on_the_results": {"notes": ["Within 1.5 eV of the Fermi level the density of states, per eV and atom and averaged over about 0.1 eV, is highest (1.39) at +0.90 eV. Within 1.5 eV of the Fermi level it is lowest (0.23) at −0.70 eV."]}, "run_times": {"this_property": ["Our DFT code, r²SCAN single point with density of states, 2 runs (10 atoms, 128 k-points, 896-point k-mesh for the density of states): 29 to 35 s each on 16 vCPUs (AMD EPYC).", "Of these, the runs added for the analysis of the shells (methods run: r²SCAN) used 7.7 vCPU-minutes.", "Of these, the runs added for the analysis of the Fermi level (methods run: r²SCAN) used 9.3 vCPU-minutes.", "A calculation may also rest on runs that weren't added for it."]}}